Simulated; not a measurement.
{"series": "On surfaces of ZrF₄, B(CH₃)₃ hands one CH₃ to a metal atom, and leaves with one of the surface's halogen atoms", "what_changes": "the face or the site", "about": "These values are gathered from the members' own records, and the series may have further members that aren't given here. A pair of members is compared in the methods that have both. The methods disagree on it if two put it in opposite orders, each by more than any stated margin, and it's otherwise too close to tell if one is within that margin. Signs are counted likewise. A percentage is null where the mean size is within the margin. Agreement between methods doesn't show that they're right.", "quantities": [{"quantity": "the barrier from the lowest earlier minimum on the surface to the saddle, in eV", "methods_and_checks": ["A model of a step in thermal atomic layer etching. Materials and reagents are varied systematically, so this pair needn't be a known or workable etch. A star marks what is bound to the surface. Each gas is the one written molecule, though some would condense or form dimers, as those of Al and Ga do strongly. Plane-wave PAW DFT on slabs in the DFT code, with no zero-point terms. A learned potential proposed the structures, r²SCAN+rVV10 converged them, and any other method is a single point on those. This sort missed our check against the temperatures at which chlorosilanes begin to exchange Cl for F on fluoride powders, which tests only an order. Over 14 cases, the path's highest point over the free reagent in r²SCAN+rVV10 put 16 of 22 like pairs (73%) in the measured order, where the mark was 75% and chance gives 50%. No other reagent or sort of surface was tested. Si(CH₃)₄, which doesn't react, lay above SiCl₄ on 5 of the 5 fluorides that have both values, where the mark was 5 of 6. No single step's measured barrier was found. RPBE has no dispersion term, so can put a state that dispersion binds, as it does a large adsorbed molecule, far too high. The methods' agreement is therefore also counted without it. A search with twice the effort and another seed led DFT to a highest saddle or a product over 0.1 eV lower in 8 of 28 repeated cases (by up to 1.19 eV), and to another sort of outcome in 3. On bare oxides alone, it found a lower one in 4 of 7. "], "members": [{"member": "β-ZrF₄(-111)", "note": "F* + B(CH₃)₃ → CH₃* + BF(CH₃)₂. B goes to a terminal F of the same Zr atom. In r²SCAN+rVV10 this path's own products lie 0.3 eV above the saddle.", "r²SCAN+rVV10": 0.87, "HSE06-D3(BJ)": 0.98, "rev-vdW-DF2": 0.99, "RPBE": 1.3, "ωB97M-V": 0.91}, {"member": "β-ZrF₄(100)", "note": "F* + B(CH₃)₃ → CH₃* + BF(CH₃)₂. B goes to a terminal F of the same Zr atom. In r²SCAN+rVV10 this path's own products lie 0.7 eV above the saddle. Its own record lists a doubt.", "r²SCAN+rVV10": 0.44, "HSE06-D3(BJ)": 0.52, "rev-vdW-DF2": 0.57, "RPBE": 1.06, "ωB97M-V": 0.47}, {"member": "β-ZrF₄(100) with one added ZrF₄ unit", "note": "F* + B(CH₃)₃ → CH₃* + BF(CH₃)₂. B goes to a terminal F of the same Zr atom. In r²SCAN+rVV10 this path's own products lie 0.7 eV above the saddle. Its starting surface lies 0.1 eV above its lowest form. Its own record lists a doubt.", "r²SCAN+rVV10": 0.54, "HSE06-D3(BJ)": 0.59, "rev-vdW-DF2": 0.59, "RPBE": 0.76, "ωB97M-V": 0.54}], "agreement": {"margin": 0.03, "all methods but RPBE": {"on_each_member's_sign": {"agree": 3, "disagree": 0}, "on_each_pair's_order": {"agree": 2, "disagree": 0, "too_close_to_tell": 1}}, "all methods": {"on_each_member's_sign": {"agree": 3, "disagree": 0}, "on_each_pair's_order": {"agree": 2, "disagree": 1}}, "HSE06-D3(BJ) against r²SCAN+rVV10": {"on_each_member's_sign": {"agree": 3, "disagree": 0}, "on_each_pair's_order": {"agree": 3, "disagree": 0}, "mean_difference": 0.08, "mean_absolute_difference_as_percent_of_the_mean_size": 13.0, "mean_absolute_difference_in_changes_between_members_as_percent_of_their_mean_size": 14.0}, "rev-vdW-DF2 against r²SCAN+rVV10": {"on_each_member's_sign": {"agree": 3, "disagree": 0}, "on_each_pair's_order": {"agree": 2, "disagree": 0, "too_close_to_tell": 1}, "mean_difference": 0.1, "mean_absolute_difference_as_percent_of_the_mean_size": 16.2, "mean_absolute_difference_in_changes_between_members_as_percent_of_their_mean_size": 18.6}, "ωB97M-V against r²SCAN+rVV10": {"on_each_member's_sign": {"agree": 3, "disagree": 0}, "on_each_pair's_order": {"agree": 3, "disagree": 0}, "mean_difference": 0.0233, "mean_absolute_difference_as_percent_of_the_mean_size": 3.8, "mean_absolute_difference_in_changes_between_members_as_percent_of_their_mean_size": 9.3}, "RPBE against r²SCAN+rVV10": {"on_each_member's_sign": {"agree": 3, "disagree": 0}, "on_each_pair's_order": {"agree": 2, "disagree": 1}, "mean_difference": 0.423, "mean_absolute_difference_as_percent_of_the_mean_size": 68.6, "mean_absolute_difference_in_changes_between_members_as_percent_of_their_mean_size": 93.0}}}, {"quantity": "the largest rise on the whole way from the reactants to the products, any desorption included, in eV", "methods_and_checks": ["A model of a step in thermal atomic layer etching. Materials and reagents are varied systematically, so this pair needn't be a known or workable etch. A star marks what is bound to the surface. Each gas is the one written molecule, though some would condense or form dimers, as those of Al and Ga do strongly. Plane-wave PAW DFT on slabs in the DFT code, with no zero-point terms. A learned potential proposed the structures, r²SCAN+rVV10 converged them, and any other method is a single point on those. This sort missed our check against the temperatures at which chlorosilanes begin to exchange Cl for F on fluoride powders, which tests only an order. Over 14 cases, the path's highest point over the free reagent in r²SCAN+rVV10 put 16 of 22 like pairs (73%) in the measured order, where the mark was 75% and chance gives 50%. No other reagent or sort of surface was tested. Si(CH₃)₄, which doesn't react, lay above SiCl₄ on 5 of the 5 fluorides that have both values, where the mark was 5 of 6. No single step's measured barrier was found. RPBE has no dispersion term, so can put a state that dispersion binds, as it does a large adsorbed molecule, far too high. The methods' agreement is therefore also counted without it. A search with twice the effort and another seed led DFT to a highest saddle or a product over 0.1 eV lower in 8 of 28 repeated cases (by up to 1.19 eV), and to another sort of outcome in 3. On bare oxides alone, it found a lower one in 4 of 7. "], "members": [{"member": "β-ZrF₄(-111)", "note": "F* + B(CH₃)₃ → CH₃* + BF(CH₃)₂. B goes to a terminal F of the same Zr atom. In r²SCAN+rVV10 this path's own products lie 0.3 eV above the saddle.", "r²SCAN+rVV10": 1.21, "HSE06-D3(BJ)": 1.19, "rev-vdW-DF2": 1.14, "RPBE": 1.57, "ωB97M-V": 1.2}, {"member": "β-ZrF₄(100)", "note": "F* + B(CH₃)₃ → CH₃* + BF(CH₃)₂. B goes to a terminal F of the same Zr atom. In r²SCAN+rVV10 this path's own products lie 0.7 eV above the saddle. Its own record lists a doubt.", "r²SCAN+rVV10": 1.11, "HSE06-D3(BJ)": 1.02, "rev-vdW-DF2": 1.04, "RPBE": 1.37, "ωB97M-V": 1.09}, {"member": "β-ZrF₄(100) with one added ZrF₄ unit", "note": "F* + B(CH₃)₃ → CH₃* + BF(CH₃)₂. B goes to a terminal F of the same Zr atom. In r²SCAN+rVV10 this path's own products lie 0.7 eV above the saddle. Its starting surface lies 0.1 eV above its lowest form. Its own record lists a doubt.", "r²SCAN+rVV10": 1.19, "HSE06-D3(BJ)": 1.09, "rev-vdW-DF2": 1.08, "RPBE": 1.07, "ωB97M-V": 1.17}], "agreement": {"margin": 0.03, "all methods but RPBE": {"on_each_member's_sign": {"agree": 3, "disagree": 0}, "on_each_pair's_order": {"agree": 2, "disagree": 0, "too_close_to_tell": 1}}, "all methods": {"on_each_member's_sign": {"agree": 3, "disagree": 0}, "on_each_pair's_order": {"agree": 1, "disagree": 1, "too_close_to_tell": 1}}, "HSE06-D3(BJ) against r²SCAN+rVV10": {"on_each_member's_sign": {"agree": 3, "disagree": 0}, "on_each_pair's_order": {"agree": 2, "disagree": 0, "too_close_to_tell": 1}, "mean_difference": -0.07, "mean_absolute_difference_as_percent_of_the_mean_size": 6.0, "mean_absolute_difference_in_changes_between_members_as_percent_of_their_mean_size": 80.0}, "rev-vdW-DF2 against r²SCAN+rVV10": {"on_each_member's_sign": {"agree": 3, "disagree": 0}, "on_each_pair's_order": {"agree": 2, "disagree": 0, "too_close_to_tell": 1}, "mean_difference": -0.0833, "mean_absolute_difference_as_percent_of_the_mean_size": 7.1, "mean_absolute_difference_in_changes_between_members_as_percent_of_their_mean_size": 40.0}, "ωB97M-V against r²SCAN+rVV10": {"on_each_member's_sign": {"agree": 3, "disagree": 0}, "on_each_pair's_order": {"agree": 2, "disagree": 0, "too_close_to_tell": 1}, "mean_difference": -0.0167, "mean_absolute_difference_as_percent_of_the_mean_size": 1.4, "mean_absolute_difference_in_changes_between_members_as_percent_of_their_mean_size": 10.0}, "RPBE against r²SCAN+rVV10": {"on_each_member's_sign": {"agree": 3, "disagree": 0}, "on_each_pair's_order": {"agree": 1, "disagree": 1, "too_close_to_tell": 1}, "mean_difference": 0.167, "mean_absolute_difference_as_percent_of_the_mean_size": 21.1, "mean_absolute_difference_in_changes_between_members_as_percent_of_their_mean_size": 480.0}}}, {"quantity": "the saddle's energy from the gas, in eV", "methods_and_checks": ["A model of a step in thermal atomic layer etching. Materials and reagents are varied systematically, so this pair needn't be a known or workable etch. A star marks what is bound to the surface. Each gas is the one written molecule, though some would condense or form dimers, as those of Al and Ga do strongly. Plane-wave PAW DFT on slabs in the DFT code, with no zero-point terms. A learned potential proposed the structures, r²SCAN+rVV10 converged them, and any other method is a single point on those. This sort missed our check against the temperatures at which chlorosilanes begin to exchange Cl for F on fluoride powders, which tests only an order. Over 14 cases, the path's highest point over the free reagent in r²SCAN+rVV10 put 16 of 22 like pairs (73%) in the measured order, where the mark was 75% and chance gives 50%. No other reagent or sort of surface was tested. Si(CH₃)₄, which doesn't react, lay above SiCl₄ on 5 of the 5 fluorides that have both values, where the mark was 5 of 6. No single step's measured barrier was found. RPBE has no dispersion term, so can put a state that dispersion binds, as it does a large adsorbed molecule, far too high. The methods' agreement is therefore also counted without it. A search with twice the effort and another seed led DFT to a highest saddle or a product over 0.1 eV lower in 8 of 28 repeated cases (by up to 1.19 eV), and to another sort of outcome in 3. On bare oxides alone, it found a lower one in 4 of 7. "], "members": [{"member": "β-ZrF₄(-111)", "note": "F* + B(CH₃)₃ → CH₃* + BF(CH₃)₂. B goes to a terminal F of the same Zr atom. In r²SCAN+rVV10 this path's own products lie 0.3 eV above the saddle.", "r²SCAN+rVV10": 0.52, "HSE06-D3(BJ)": 0.63, "rev-vdW-DF2": 0.73, "RPBE": 1.57, "ωB97M-V": 0.55}, {"member": "β-ZrF₄(100)", "note": "F* + B(CH₃)₃ → CH₃* + BF(CH₃)₂. B goes to a terminal F of the same Zr atom. In r²SCAN+rVV10 this path's own products lie 0.7 eV above the saddle. Its own record lists a doubt.", "r²SCAN+rVV10": 0.1, "HSE06-D3(BJ)": 0.21, "rev-vdW-DF2": 0.35, "RPBE": 1.37, "ωB97M-V": 0.13}, {"member": "β-ZrF₄(100) with one added ZrF₄ unit", "note": "F* + B(CH₃)₃ → CH₃* + BF(CH₃)₂. B goes to a terminal F of the same Zr atom. In r²SCAN+rVV10 this path's own products lie 0.7 eV above the saddle. Its starting surface lies 0.1 eV above its lowest form. Its own record lists a doubt.", "r²SCAN+rVV10": 0.19, "HSE06-D3(BJ)": 0.28, "rev-vdW-DF2": 0.38, "RPBE": 1.07, "ωB97M-V": 0.23}], "agreement": {"margin": 0.03, "all methods but RPBE": {"on_each_member's_sign": {"agree": 3, "disagree": 0}, "on_each_pair's_order": {"agree": 2, "disagree": 0, "too_close_to_tell": 1}}, "all methods": {"on_each_member's_sign": {"agree": 3, "disagree": 0}, "on_each_pair's_order": {"agree": 2, "disagree": 1}}, "HSE06-D3(BJ) against r²SCAN+rVV10": {"on_each_member's_sign": {"agree": 3, "disagree": 0}, "on_each_pair's_order": {"agree": 3, "disagree": 0}, "mean_difference": 0.103, "mean_absolute_difference_as_percent_of_the_mean_size": 38.3, "mean_absolute_difference_in_changes_between_members_as_percent_of_their_mean_size": 4.8}, "rev-vdW-DF2 against r²SCAN+rVV10": {"on_each_member's_sign": {"agree": 3, "disagree": 0}, "on_each_pair's_order": {"agree": 2, "disagree": 0, "too_close_to_tell": 1}, "mean_difference": 0.217, "mean_absolute_difference_as_percent_of_the_mean_size": 80.2, "mean_absolute_difference_in_changes_between_members_as_percent_of_their_mean_size": 14.3}, "ωB97M-V against r²SCAN+rVV10": {"on_each_member's_sign": {"agree": 3, "disagree": 0}, "on_each_pair's_order": {"agree": 3, "disagree": 0}, "mean_difference": 0.0333, "mean_absolute_difference_as_percent_of_the_mean_size": 12.3, "mean_absolute_difference_in_changes_between_members_as_percent_of_their_mean_size": 2.4}, "RPBE against r²SCAN+rVV10": {"on_each_member's_sign": {"agree": 3, "disagree": 0}, "on_each_pair's_order": {"agree": 2, "disagree": 1}, "mean_difference": 1.07, "mean_absolute_difference_as_percent_of_the_mean_size": 395.1, "mean_absolute_difference_in_changes_between_members_as_percent_of_their_mean_size": 92.9}}}, {"quantity": "the adsorption energy, in eV", "methods_and_checks": ["A model of a step in thermal atomic layer etching. Materials and reagents are varied systematically, so this pair needn't be a known or workable etch. A star marks what is bound to the surface. Each gas is the one written molecule, though some would condense or form dimers, as those of Al and Ga do strongly. Plane-wave PAW DFT on slabs in the DFT code, with no zero-point terms. A learned potential proposed the structures, r²SCAN+rVV10 converged them, and any other method is a single point on those. This sort missed our check against the temperatures at which chlorosilanes begin to exchange Cl for F on fluoride powders, which tests only an order. Over 14 cases, the path's highest point over the free reagent in r²SCAN+rVV10 put 16 of 22 like pairs (73%) in the measured order, where the mark was 75% and chance gives 50%. No other reagent or sort of surface was tested. Si(CH₃)₄, which doesn't react, lay above SiCl₄ on 5 of the 5 fluorides that have both values, where the mark was 5 of 6. No single step's measured barrier was found. RPBE has no dispersion term, so can put a state that dispersion binds, as it does a large adsorbed molecule, far too high. The methods' agreement is therefore also counted without it. A search with twice the effort and another seed led DFT to a highest saddle or a product over 0.1 eV lower in 8 of 28 repeated cases (by up to 1.19 eV), and to another sort of outcome in 3. On bare oxides alone, it found a lower one in 4 of 7. "], "members": [{"member": "β-ZrF₄(-111)", "note": "F* + B(CH₃)₃ → CH₃* + BF(CH₃)₂.", "r²SCAN+rVV10": -0.35, "HSE06-D3(BJ)": -0.35, "rev-vdW-DF2": -0.26, "RPBE": 0.27, "ωB97M-V": -0.36}, {"member": "β-ZrF₄(100)", "note": "F* + B(CH₃)₃ → CH₃* + BF(CH₃)₂. Its own record lists a doubt.", "r²SCAN+rVV10": -0.34, "HSE06-D3(BJ)": -0.31, "rev-vdW-DF2": -0.22, "RPBE": 0.31, "ωB97M-V": -0.34}, {"member": "β-ZrF₄(100) with one added ZrF₄ unit", "note": "F* + B(CH₃)₃ → CH₃* + BF(CH₃)₂. Its starting surface lies 0.1 eV above its lowest form. Its own record lists a doubt.", "r²SCAN+rVV10": -0.34, "HSE06-D3(BJ)": -0.31, "rev-vdW-DF2": -0.2, "RPBE": 0.31, "ωB97M-V": -0.31}], "agreement": {"margin": 0.03, "all methods but RPBE": {"on_each_member's_sign": {"agree": 3, "disagree": 0}, "on_each_pair's_order": {"agree": 0, "disagree": 0, "too_close_to_tell": 3}}, "all methods": {"on_each_member's_sign": {"agree": 0, "disagree": 3}, "on_each_pair's_order": {"agree": 0, "disagree": 0, "too_close_to_tell": 3}}, "HSE06-D3(BJ) against r²SCAN+rVV10": {"on_each_member's_sign": {"agree": 3, "disagree": 0}, "on_each_pair's_order": {"agree": 0, "disagree": 0, "too_close_to_tell": 3}, "mean_difference": 0.02, "mean_absolute_difference_as_percent_of_the_mean_size": 5.8, "mean_absolute_difference_in_changes_between_members_as_percent_of_their_mean_size": null}, "rev-vdW-DF2 against r²SCAN+rVV10": {"on_each_member's_sign": {"agree": 3, "disagree": 0}, "on_each_pair's_order": {"agree": 0, "disagree": 0, "too_close_to_tell": 3}, "mean_difference": 0.117, "mean_absolute_difference_as_percent_of_the_mean_size": 34.0, "mean_absolute_difference_in_changes_between_members_as_percent_of_their_mean_size": null}, "ωB97M-V against r²SCAN+rVV10": {"on_each_member's_sign": {"agree": 3, "disagree": 0}, "on_each_pair's_order": {"agree": 0, "disagree": 0, "too_close_to_tell": 3}, "mean_difference": 0.00667, "mean_absolute_difference_as_percent_of_the_mean_size": 3.9, "mean_absolute_difference_in_changes_between_members_as_percent_of_their_mean_size": null}, "RPBE against r²SCAN+rVV10": {"on_each_member's_sign": {"agree": 0, "disagree": 3}, "on_each_pair's_order": {"agree": 0, "disagree": 0, "too_close_to_tell": 3}, "mean_difference": 0.64, "mean_absolute_difference_as_percent_of_the_mean_size": 186.4, "mean_absolute_difference_in_changes_between_members_as_percent_of_their_mean_size": null}}}, {"quantity": "the reaction energy, in eV", "methods_and_checks": ["A model of a step in thermal atomic layer etching. Materials and reagents are varied systematically, so this pair needn't be a known or workable etch. A star marks what is bound to the surface. Each gas is the one written molecule, though some would condense or form dimers, as those of Al and Ga do strongly. Plane-wave PAW DFT on slabs in the DFT code, with no zero-point terms. A learned potential proposed the structures, r²SCAN+rVV10 converged them, and any other method is a single point on those. This sort missed our check against the temperatures at which chlorosilanes begin to exchange Cl for F on fluoride powders, which tests only an order. Over 14 cases, the path's highest point over the free reagent in r²SCAN+rVV10 put 16 of 22 like pairs (73%) in the measured order, where the mark was 75% and chance gives 50%. No other reagent or sort of surface was tested. Si(CH₃)₄, which doesn't react, lay above SiCl₄ on 5 of the 5 fluorides that have both values, where the mark was 5 of 6. No single step's measured barrier was found. RPBE has no dispersion term, so can put a state that dispersion binds, as it does a large adsorbed molecule, far too high. The methods' agreement is therefore also counted without it. A search with twice the effort and another seed led DFT to a highest saddle or a product over 0.1 eV lower in 8 of 28 repeated cases (by up to 1.19 eV), and to another sort of outcome in 3. On bare oxides alone, it found a lower one in 4 of 7. "], "members": [{"member": "β-ZrF₄(-111)", "note": "F* + B(CH₃)₃ → CH₃* + BF(CH₃)₂.", "r²SCAN+rVV10": 0.86, "HSE06-D3(BJ)": 0.83, "rev-vdW-DF2": 0.89, "RPBE": 0.96, "ωB97M-V": 0.84}, {"member": "β-ZrF₄(100)", "note": "F* + B(CH₃)₃ → CH₃* + BF(CH₃)₂. Its own record lists a doubt.", "r²SCAN+rVV10": 0.77, "HSE06-D3(BJ)": 0.71, "rev-vdW-DF2": 0.82, "RPBE": 0.93, "ωB97M-V": 0.75}, {"member": "β-ZrF₄(100) with one added ZrF₄ unit", "note": "F* + B(CH₃)₃ → CH₃* + BF(CH₃)₂. The surfaces before and after are each in the lowest form that was found with the ligand on that atom, and not the path's own. Any moves count from a rebuilt surface, 0.06 eV below the prepared one in r²SCAN+rVV10, in which the Zr atom has 6 F as neighbours. r²SCAN+rVV10 chose those forms, and in rev-vdW-DF2, RPBE and HSE06-D3(BJ) the path's own starting surface is lower. Its own record lists a doubt.", "r²SCAN+rVV10": 0.83, "rev-vdW-DF2": 0.66, "RPBE": 0.16, "HSE06-D3(BJ)": 0.6, "ωB97M-V": 0.85}], "agreement": {"margin": 0.03, "all methods but RPBE": {"on_each_member's_sign": {"agree": 3, "disagree": 0}, "on_each_pair's_order": {"agree": 1, "disagree": 1, "too_close_to_tell": 1}}, "all methods": {"on_each_member's_sign": {"agree": 3, "disagree": 0}, "on_each_pair's_order": {"agree": 0, "disagree": 1, "too_close_to_tell": 2}}, "HSE06-D3(BJ) against r²SCAN+rVV10": {"on_each_member's_sign": {"agree": 3, "disagree": 0}, "on_each_pair's_order": {"agree": 1, "disagree": 1, "too_close_to_tell": 1}, "mean_difference": -0.107, "mean_absolute_difference_as_percent_of_the_mean_size": 13.0, "mean_absolute_difference_in_changes_between_members_as_percent_of_their_mean_size": 222.2}, "rev-vdW-DF2 against r²SCAN+rVV10": {"on_each_member's_sign": {"agree": 3, "disagree": 0}, "on_each_pair's_order": {"agree": 1, "disagree": 1, "too_close_to_tell": 1}, "mean_difference": -0.03, "mean_absolute_difference_as_percent_of_the_mean_size": 10.2, "mean_absolute_difference_in_changes_between_members_as_percent_of_their_mean_size": 244.4}, "ωB97M-V against r²SCAN+rVV10": {"on_each_member's_sign": {"agree": 3, "disagree": 0}, "on_each_pair's_order": {"agree": 2, "disagree": 0, "too_close_to_tell": 1}, "mean_difference": -0.00667, "mean_absolute_difference_as_percent_of_the_mean_size": 2.4, "mean_absolute_difference_in_changes_between_members_as_percent_of_their_mean_size": 44.4}, "RPBE against r²SCAN+rVV10": {"on_each_member's_sign": {"agree": 3, "disagree": 0}, "on_each_pair's_order": {"agree": 0, "disagree": 1, "too_close_to_tell": 2}, "mean_difference": -0.137, "mean_absolute_difference_as_percent_of_the_mean_size": 37.8, "mean_absolute_difference_in_changes_between_members_as_percent_of_their_mean_size": 922.2}}}]}